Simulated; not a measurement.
{"material": "amorphous Ni₆₈Ti₁₂Ta₁₁N₉", "family": "amorphous metals", "design": {"base": "Ni", "second": "Ta", "second_percent": 11, "third": "N", "third_percent": 9, "fourth": "Ti", "fourth_percent": 12}, "nominal_atomic_percent": {"N": 9.0, "Ni": 68.0, "Ta": 11.0, "Ti": 12.0}, "method": "One cell of this glass, which learned potentials quenched from the melt and DFT then relaxed. One cell's values scatter about the glass's. Where there is nitrogen, springs keep its atoms from pairing while a cell is hot, so a real melt might lose that nitrogen as gas. So fast a quench leaves more disorder than a real glass has, and the composition may really crystallise or unmix. VASP then calculated the cells in r²SCAN at one k-point, without spin. A cell counts as relaxed if no force is over 0.15 eV/Å. For the moduli, our DFT code relaxed the atoms of this cell further, to a tolerance of 0.01 eV/Å, in r²SCAN at one k-point, at VASP's volume and with spin treated as in VASP. No atom moved by more than 0.03 Å. Our DFT code then relaxed the atoms again under each of six strains, at ±1%. A cell gives no moduli if an atom then moves by over 0.15 Å. One k-point is coarse for a metal, so a finer mesh could move the moduli either way. The moduli are Voigt's averages, an upper bound. Neighbours are counted within the mean of their solid-angle shells (but within 0.4 Å of the sum of their covalent radii for a pair with N), and their means are over the atoms. The mean bond length averages each kind of bond's median. The formation energy is from the elements' crystals and molecules, whose runs had their own cutoff and k-meshes, with no correction.", "check_against_measurements": {"summary": "Against measurements on amorphous metals, this method's mean error, and its root-mean-square error in a change, were: density 3% high and 9% (31 cases); Young's modulus 9% low and 17% (58 cases, and 2 with no value). Over amorphous materials of all sorts, they were 1% high and 2% for 50 bond lengths, and 1% high and 13% for 53 coordination numbers. No formation energy or thermal conductivity was compared. Magnetisations were compared almost only for alloys rich in Fe, Co and Ni. The spins start parallel, so a dilute alloy can keep a moment here and really be no ferromagnet, as Co₄₅Y₅₅ did, with 0.12 T. Moduli for which DFT relaxed the atoms under strain, as here, weren't compared with measurements. In those that were, a learned potential proposed how the atoms shift, which relaxes them less fully, and so gives stiffer values. So this record's method is probably further below measured moduli, on average, than that comparison shows.", "properties": {"density": {"bar": "missed, with an error in a change of 9%, against a bar of 5.5% and 80% for predicting no change", "least_change_taken_as_resolved": "10%"}, "Young's modulus": {"bar": "unchecked", "least_change_taken_as_resolved": "22%"}}}, "atoms_in_the_cell": {"N": 9, "Ni": 68, "Ta": 11, "Ti": 12}, "density_g_per_cm3": 9.517, "youngs_modulus_gpa": 131.757, "mean_coordination": 11.46, "mean_bond_length_angstrom": 2.531, "formation_energy_ev_per_atom": -0.269, "bulk_modulus_gpa": 198.927, "shear_modulus_gpa": 47.408, "failures": [], "structure_from_the_learned_potential": {"cubic_cell_side_angstrom": 10.483, "positions_angstrom": {"N": [[10.401, 5.691, 3.686], [5.823, 7.451, 6.561], [8.187, 4.904, 2.229], [7.362, 8.298, 8.534], [8.927, 3.015, 4.55], [0.681, 4.415, 0.205], [2.972, 7.953, 8.835], [6.732, 5.65, 4.475], [5.035, 6.437, 9.821]], "Ni": [[6.442, 3.911, 2.045], [5.086, 0.997, 9.935], [2.298, 5.279, 0.778], [4.688, 3.159, 0.562], [2.342, 0.109, 3.938], [9.197, 7.372, 0.26], [0.152, 3.336, 5.224], [10.179, 5.585, 9.488], [2.003, 3.398, 6.459], [6.588, 0.771, 5.896], [4.589, 0.58, 4.577], [4.185, 2.836, 8.64], [1.162, 0.676, 1.985], [3.766, 5.01, 9.388], [7.857, 5.202, 0.29], [0.809, 9.99, 7.535], [0.018, 9.845, 3.667], [6.229, 3.108, 7.495], [1.302, 4.494, 3.366], [1.778, 6.576, 9.215], [8.638, 3.111, 1.75], [2.29, 2.435, 3.877], [9.816, 3.255, 10.053], [2.189, 8.042, 7.098], [9.493, 1.203, 0.797], [4.745, 0.785, 7.426], [2.152, 8.797, 2.48], [5.794, 9.414, 8.846], [3.401, 4.043, 2.366], [6.119, 5.041, 9.024], [2.836, 1.819, 10.333], [2.382, 5.572, 7.2], [6.117, 3.86, 5.152], [10.046, 1.841, 3.391], [2.656, 9.946, 0.534], [4.964, 9.119, 6.279], [8.226, 6.602, 8.543], [5.9, 7.399, 4.651], [8.938, 6.583, 6.216], [0.147, 7.523, 3.247], [7.375, 0.148, 0.06], [6.188, 1.448, 1.704], [3.948, 8.83, 4.094], [8.295, 4.249, 8.397], [10.423, 7.41, 7.86], [8.309, 0.259, 2.477], [8.926, 1.471, 8.993], [5.233, 9.623, 0.913], [1.115, 7.351, 0.983], [2.39, 1.448, 7.806], [0.86, 8.769, 9.657], [5.006, 7.72, 2.319], [3.215, 4.549, 4.826], [10.373, 4.746, 7.232], [5.057, 5.354, 3.52], [9.059, 0.273, 6.988], [1.724, 8.471, 4.845], [10.021, 8.752, 5.837], [4.474, 4.631, 6.984], [6.923, 0.866, 8.213], [8.379, 8.175, 4.029], [4.863, 5.593, 1.085], [4.83, 2.748, 3.513], [7.562, 8.686, 1.596], [8.551, 0.007, 4.769], [0.148, 2.3, 7.612], [3.554, 6.824, 5.414], [2.881, 10.208, 6.166]], "Ta": [[8.965, 9.37, 9.061], [7.458, 8.748, 6.503], [8.411, 2.642, 6.55], [7.27, 2.066, 3.838], [1.734, 3.791, 8.98], [0.772, 0.812, 9.701], [7.039, 2.759, 10.057], [6.281, 9.634, 3.511], [3.786, 1.014, 2.092], [0.834, 6.232, 5.46], [10.09, 5.441, 1.653]], "Ti": [[6.61, 7.513, 10.237], [6.75, 5.702, 6.54], [8.629, 4.954, 4.261], [2.869, 6.517, 2.991], [7.036, 6.497, 2.546], [4.107, 2.444, 5.916], [0.78, 0.959, 5.572], [1.134, 2.911, 1.486], [3.568, 7.605, 0.23], [4.47, 7.04, 7.96], [3.291, 9.859, 8.726], [10.125, 9.281, 1.361]]}}, "structure_relaxed_by_dft": {"cubic_cell_side_angstrom": 10.525, "positions_angstrom": {"N": [[10.251, 5.707, 3.848], [5.964, 7.464, 6.579], [8.225, 4.759, 2.11], [7.399, 8.271, 8.619], [8.898, 2.688, 4.696], [0.775, 4.393, 0.239], [3.064, 7.975, 8.834], [7.317, 5.856, 4.622], [5.073, 6.39, 9.844]], "Ni": [[6.313, 4.038, 2.28], [5.073, 0.998, 9.988], [2.368, 5.398, 0.692], [4.514, 3.121, 0.675], [2.378, 0.074, 3.998], [9.148, 7.359, 0.617], [10.522, 3.335, 5.409], [10.275, 5.773, 9.684], [1.975, 3.42, 6.439], [6.543, 0.601, 5.989], [4.576, 0.561, 4.608], [4.224, 2.814, 8.596], [1.217, 0.714, 2.052], [3.864, 4.981, 9.374], [7.898, 5.099, 0.27], [0.987, 9.876, 7.518], [0.073, 9.949, 3.717], [6.277, 3.108, 7.316], [1.184, 4.468, 3.55], [1.791, 6.64, 9.127], [8.279, 2.866, 1.668], [2.255, 2.41, 3.959], [9.821, 3.372, 10.253], [2.278, 7.966, 7.085], [9.724, 1.215, 0.907], [4.754, 0.732, 7.504], [2.121, 8.84, 2.496], [5.825, 9.403, 8.932], [3.328, 4.21, 2.452], [6.233, 5.107, 8.962], [2.829, 1.698, 10.296], [2.523, 5.532, 7.208], [5.99, 4.211, 4.917], [10.122, 1.952, 3.394], [2.374, 9.865, 0.454], [5.092, 9.115, 6.214], [8.322, 6.575, 8.572], [6.187, 7.476, 4.635], [8.859, 6.861, 5.372], [0.117, 7.496, 3.225], [7.452, 0.529, 0.26], [6.079, 1.544, 1.828], [4.014, 8.788, 4.028], [8.409, 4.15, 8.433], [10.335, 7.381, 7.595], [8.315, 0.406, 2.595], [8.901, 1.624, 9.158], [5.217, 9.663, 0.826], [1.101, 7.394, 0.905], [2.348, 1.433, 7.759], [0.513, 8.667, 9.591], [5.223, 7.788, 2.236], [3.264, 4.592, 4.84], [10.493, 4.9, 7.399], [4.925, 5.753, 3.5], [9.333, 0.133, 7.318], [1.757, 8.437, 4.836], [10.084, 8.895, 5.785], [4.616, 4.709, 6.946], [6.95, 0.841, 8.295], [8.501, 8.643, 3.76], [4.923, 5.592, 1.06], [4.632, 2.707, 3.472], [7.522, 8.895, 1.464], [8.698, 0.21, 4.98], [0.125, 2.441, 7.744], [3.654, 6.867, 5.393], [2.963, 10.177, 6.199]], "Ta": [[8.734, 9.494, 9.42], [7.624, 8.782, 6.613], [8.438, 2.345, 6.685], [7.002, 2.08, 4.061], [1.778, 3.794, 9.036], [0.693, 0.763, 9.619], [6.786, 2.835, 9.971], [6.293, 9.74, 3.5], [3.759, 0.8, 2.048], [0.882, 6.234, 5.532], [10.202, 5.363, 1.711]], "Ti": [[6.655, 7.419, 10.316], [6.932, 5.738, 6.625], [8.631, 4.531, 4.035], [2.771, 6.584, 2.961], [7.266, 6.55, 2.58], [4.163, 2.484, 5.934], [0.823, 0.972, 5.675], [1.395, 2.937, 1.472], [3.643, 7.642, 0.191], [4.565, 7.058, 7.972], [3.308, 9.877, 8.783], [10.18, 9.351, 1.453]]}}, "run_times": ["tight r²SCAN relaxation in our DFT code, 6 runs (100 atoms): 64 to 95 s each on 16 vCPUs (AMD EPYC, Intel Xeon).", "r²SCAN relaxations in our DFT code at a strain of each sign, 17 runs (100 atoms): 63 to 165 s each on 16 vCPUs (AMD EPYC, Intel Xeon)."]}